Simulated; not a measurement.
{"formula": "Sc2VInN", "space_group": "P4/mmm", "property": "magnetocrystalline anisotropy and orbital moments", "method": {"name": "r²SCAN with spin–orbit coupling, in the projected form, by second variation, summed by tetrahedra", "program": "dft", "known_error": "On 20 ferromagnetic metals in our tests, given their measured structures and orders, it had the measured easy direction for 16 and the anisotropy constant within a factor of two for 10, but another order can reverse its sign. r²SCAN has no unique form for spins that can tilt. On 60 random magnets with small cells, in the DFT code but with smearing, older PAW data and coarser k-meshes, the spin–orbit part in its multicollinear form, which we trust less, differed from the projected form's by a median of 21%, and had the other sign for 6. In the projected form, second variation came within 10% of self-consistent runs for 56 of the 58 of those that had both."}, "notes": ["In the calculated order, spins are opposed in all of the V–V pairs at 4.17 Å and in none at 4.43 Å. The real crystal's pattern can be another.", "The anisotropy is for 0 K, and includes the dipolar energy. We haven't tested the orbital moments against measurements.", "The remaining notes are on the crystal's structure and ground state.", "r²SCAN can give a metal moments that are too large, or that the real one lacks, and can choose the wrong order."], "values": {"anisotropy_constant_MJ_per_m3": -0.16, "anisotropy_energy_meV_per_magnetic_atom": -0.084, "easy_plane_at_right_angles_to": "c", "direction_is_clear_of_the_k_point_error": true, "orbital_moments_μB": {"spins along c": {"V": -0.021}, "spins along a": {"V": -0.026}}}, "structure": {"cell": {"a": 4.432, "c": 4.167}, "sites": [["Sc", "2e", 0, 0.5, 0.5], ["V", "1a", 0, 0, 0], ["In", "1c", 0.5, 0.5, 0], ["N", "1b", 0, 0, 0.5]], "relaxed_in": "r²SCAN", "starting_structure": "a calculated one from the Alexandria database"}, "ground_state": {"method": "r²SCAN", "program": "dft", "energy_above_hull_meV_per_atom": 38, "magnetic_order": "antiferromagnetic"}, "notes_on_the_results": {"notes": ["Spin–orbit coupling is added to the collinear state by second variation. In r²SCAN the spin moments within atomic spheres are V ±1.71, In ±0.04 μB.", "The spins lie in the plane at right angles to c. Along c they cost 0.084 meV per magnetic atom more, so K = −0.164 MJ/m³, to within about 0.003 from the k-points and how they are summed.", "In meV per magnetic atom, the energy along a less that along c is made of −0.061 from spin–orbit coupling in second variation with smearing, −0.002 from removing the smearing and −0.021 from the dipolar fields between the atoms (without a sample's shape). Half the change in each element's spin–orbit energy is Sc +0.009, V −0.012, In −0.058, N +0.001. That splits what two elements cause together equally between them, and would add up to the first part if second order were exact.", "Orbital moments are means over a site's atoms, projected on orthogonalised (Löwdin) atomic orbitals, in second variation, and positive where parallel to the atom's spin.", "The dipolar part is summed over the spin density of the run without spin–orbit coupling. It leaves out each atom's field on itself, taking an atom to be all the points that lie nearest to it. With touching spheres as the atoms, it would be −0.031 meV per magnetic atom, in place of −0.021.", "In its projected form, r²SCAN sees the spin density only along the direction that is being tested, so a tilt of the spins away from that direction has no exchange field.", "The finest k-mesh has 1,728 points. The directions' energies are summed on it by tetrahedra, which have no smearing but converge more slowly with the k-mesh. The density, the spin and orbital moments and the elements' shares have a Gaussian smearing of 0.1 eV. The PAW data and the cutoff, of 561 eV, are the defaults of the DFT code."]}, "run_times": {"this_property": ["r²SCAN single point (10 atoms, 216 k-points, spin-polarised): 26 s on 4 vCPUs (Intel Xeon).", "NumPy and SciPy, dipolar sum over the spin density: 10 s on 4 vCPUs (Intel Xeon).", "r²SCAN single point with force-theorem magnetic anisotropy, continued from the converged state (10 atoms, 216 k-points, 1,728-point k-mesh for the non-self-consistent bands, spin-polarised): 3.8 min on 4 vCPUs (Intel Xeon).", "Together these used 17 vCPU-minutes."]}}